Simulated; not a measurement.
{"formula": "GdMnO3", "space_group": "Pnma", "property": "sound speeds, the Debye temperature, and rough estimates of the thermal conductivity", "method": {"name": "Christoffel's equation for sound, starting from the crystal as relaxed in vdW-DF2", "program": "VASP 6.6.1", "run_in": "vdW-DF2", "by_quantity": ["Debye temperature, longitudinal speed of sound, transverse speed of sound: vdW-DF2, from the elastic constants"], "in_general": "The elastic constants, from strained cells in the ground state's own method, give the speeds and the Debye temperature. Cahill's model gives the conductivity of a glass, and Slack's formula a rough one for the crystal, with no scattering calculated and the anharmonicity guessed from Poisson's ratio. In our test on 51 measured crystals, with r²SCAN's elastic constants, Slack's was typically off by a factor of 2.6, either way. The ground state's own program gives the stresses. Our own scripts fit the elastic constants to them, and apply the published formulas."}, "structure": {"cell": {"a": 6.133, "b": 7.518, "c": 5.442}, "sites": [["Gd", "4c", 0.0871, 0.25, 0.4837], ["Mn", "4a", 0, 0, 0], ["O", "4c", 0.4659, 0.25, 0.6078], ["O", "8d", 0.1641, 0.5518, 0.7053]], "relaxed_in": "vdW-DF2", "starting_structure": "a measured one from the Crystallography Open Database"}, "values": {"longitudinal_sound_speed_of_a_polycrystal_in_km/s": 5.47, "shear_sound_speed_of_a_polycrystal_in_km/s": 2.99, "Debye_mean_of_the_sound_speeds_in_km/s": 3.3, "highest_sound_speed_in_any_direction_in_km/s": 6.21, "lowest_sound_speed_in_any_direction_in_km/s": 2.55, "acoustic_impedance_of_a_polycrystal_in_MRayl": 37.7, "Debye_temperature_from_the_elastic_constants_in_K": 423, "least_lattice_thermal_conductivity_at_300_K_by_Cahill's_model_in_W/(m_K)": 1.03, "lattice_thermal_conductivity_at_300_K_by_Slack's_formula_in_W/(m_K)": 4.5}, "notes_on_the_results": {"notes": ["Sound, from the elastic constants by VASP's vdW-DF2: in a polycrystal 5.47 km/s lengthwise and 2.99 in shear, from a bulk modulus of 124 GPa, a shear modulus of 61.5 GPa and a density of 6.89 g/cm³. Its acoustic impedance is 37.7 MRayl.", "The three waves' speeds in km/s are 4.69, 3.32 and 2.63 along a; 6.21, 3.37 and 3.32 along b; 5.48, 3.37 and 2.63 along c. Over all directions they range from 2.55 to 6.21.", "Debye temperature: 423 K, from a mean speed of 3.30 km/s, which is over the single crystal's directions and weights the slowest waves most.", "Cahill's model gives 1.03 W/(m K) at 300 K for the conductivity that its lattice would have as a glass, which is roughly the least that it could have.", "Slack's formula gives 4.5 W/(m K) at 300 K, for 20 atoms in the primitive cell and a Grüneisen parameter of 1.69, which is only guessed from Poisson's ratio, 0.29. No scattering of phonons was calculated."]}, "run_times": {"this_calculation": ["The learned potential PET-OMat, finite-difference Hessian to precondition DFT's relaxation, 7 runs (20 atoms): 9 to 10 s each on 4 vCPUs (AMD EPYC), summing to 69 s.", "VASP, vdW-DF2 relaxation in a fixed cell for the elastic constants, 7 runs (20 atoms, 200 k-points, spin-polarised): from 28 min (3 steps) to 1.8 h (4 steps) on 32 vCPUs (AMD EPYC), summing to 8.5 h.", "Together these used 271 vCPU-hours."]}}